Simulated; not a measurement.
{"formula": "Nb4GeC2P", "space_group": "P-6m2", "property": "electric field gradients and quadrupole couplings", "method": {"name": "r²SCAN", "program": "dft", "known_error": "In our tests on 74 crystals, 83 quadrupole couplings of various elements lay typically 10% from the measured ones, and within 25% four times in five, though small ones can be far off."}, "notes": ["The gradients are for atoms at rest. Vzz is the tensor's principal value of largest size. A coupling is the size of eQVzz/h, for the isotope's tabulated quadrupole moment Q (Stone, IAEA, INDC(NDS)-0833, 2021). A site's number counts its element's sites in the structure's order."], "caution": "Some of these results are doubtful; see the notes after them.", "structure": {"cell": {"a": 3.292, "c": 11.939}, "sites": [["Nb", "2g", 0, 0, 0.3553], ["Nb", "2h", "1/3", "2/3", 0.1619], ["Ge", "1a", 0, 0, 0], ["C", "2i", "2/3", "1/3", 0.2558], ["P", "1d", "1/3", "2/3", 0.5]], "relaxed_in": "r²SCAN", "starting_structure": "a calculated one from the Open Quantum Materials Database"}, "values": {"sites": {"Nb1": {"Vzz_1e21_V_per_m2": -0.89, "asymmetry": 0.0, "Vzz_axis": "along c", "isotope": "93Nb", "quadrupole_coupling_size_MHz": 6.85, "highest_NQR_line_MHz": 1.14}, "Nb2": {"Vzz_1e21_V_per_m2": 1.12, "asymmetry": 0.0, "Vzz_axis": "along c", "isotope": "93Nb", "quadrupole_coupling_size_MHz": 8.65, "highest_NQR_line_MHz": 1.44}, "Ge": {"Vzz_1e21_V_per_m2": -12.1, "asymmetry": 0.0, "isotope": "73Ge", "quadrupole_coupling_size_MHz": 57.2, "highest_NQR_line_MHz": 9.53}, "C": {"Vzz_1e21_V_per_m2": 0.21, "asymmetry": 0.0}, "P": {"Vzz_1e21_V_per_m2": -1.37, "asymmetry": 0.0}}}, "ground_state": {"method": "r²SCAN", "program": "dft", "energy_above_hull_meV_per_atom": 6, "magnetic_order": "none"}, "notes_on_the_results": {"notes": ["By Löwdin's projections, Nb1's d orbitals hold 4.17 electrons, and dxy + dx²−y² − (dxz + dyz)/2 − dz² is +0.01, with z along the axis of Vzz; Nb2's d orbitals hold 4.16 electrons, and dxy + dx²−y² − (dxz + dyz)/2 − dz² is −0.03, with z along the axis of Vzz. These counts move charge from anions to cations, so they compare only between sites with like neighbours, and to about 0.03 electron. A positive imbalance makes Vzz more positive, but uneven p orbitals, which aren't counted, often outweigh it.", "At Ge, C and P, a coarser mesh of k-points may change the gradient by up to a quarter, or by 0.04 × 10²¹ V/m² where it is small."]}, "run_times": {"this_property": ["r²SCAN single point with electric field gradients (8 atoms, 4,375 k-points): 15 s on 16 vCPUs (AMD EPYC).", "r²SCAN single point with electric field gradients (8 atoms, 2,166 k-points): 30 s on 4 vCPUs (AMD EPYC).", "r²SCAN single point (8 atoms, 1,125 k-points): 20 s on 4 vCPUs (AMD EPYC).", "Together these used 7.3 vCPU-minutes."]}}